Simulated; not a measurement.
{"material": "Pnma TiB(101) on I4/mcm Cr₅B₃(112)", "family": "joints between two conductors", "design": {"substrate": "Cr5B3", "film": "TiB", "fit": 1}, "method": "One abrupt interface between two stoichiometric slabs in vacuum, at 0 K, with the film strained to the substrate. Indices are on the axes of each space group's standard setting. Each crystal was relaxed beforehand in r²SCAN+rVV10 in VASP. The learned potential PET-MAD ranked its faces and endings, and with D3 chose the arrangement, and but for magnetic metals and some other magnets set the film's thinning and inner displacements and each slab's far face, which DFT holds as they are. r²SCAN+rVV10 in our DFT code (PAW, 480 eV, dipole correction) relaxed up to 6 Å on each side of the interface, and the same atoms of each slab alone, for up to three pairs of endings. The values are those of the pair with the highest work of separation less the cost of its two cuts, which is the potential's less what the bare slabs gain in DFT.", "check_against_measurements": {"summary": "The works were compared with published values for 30 pairs. The 6 pairs of solid elements, whose values rest on estimated surface energies, were 0.27 J/m² off (root mean square), but the 24 of a metal on a carbide, nitride or boride, mostly measured as liquid drops and then raised by 28% (the median by which the solid metals' calculated surface energies exceed their liquids' measured surface tensions), were 1.3 J/m² too high on average, and their differences hardly beat predicting none (1.15 against 1.26 J/m²). The work functions of 41 faces, nearly all of elements, were 0.31 eV off, and 0.11 eV too low on average. Works between other compounds, and the distance, are unchecked. About a fifth of the library was added after this comparison: most of its magnets, ordered alloys and semimetals, every crystal of over 24 atoms, and those with Pr, Nd or a noble gas.", "properties": {"work of separation": {"bar": "missed, with an error in a change of 1.18 J/m², against a bar of 0.45 and 1.44 for predicting no change", "least_change_taken_as_resolved": "1.45 J/m²"}, "contact potential": {"bar": "missed, with an error in a change of 0.41 eV, against a bar of 0.30 and 0.82 for predicting no change", "least_change_taken_as_resolved": "0.45 eV"}}}, "warnings": ["Nothing tests how far the two crystals would react in time, or whether this interface could be grown. Other faces, endings or oxygen contents can give very different values."], "substrate": {"formula": "Cr5B3", "space_group": "I4/mcm", "lattice_lengths_A": [5.404, 5.404, 9.836], "face": "(112)", "cells_in_the_ending": 1, "outer_planes_before_relaxing": "Cr₂, Cr₃ at 0.6 Å, B at 0.8 Å, CrB₄ at 1.5 Å", "on_the_relaxed_bare_face": "each element's outermost atom lies at a depth of 0.0 Å for Cr and 0.4 Å for B", "bare_work_function_eV": 3.95}, "film": {"formula": "TiB", "space_group": "Pnma", "lattice_lengths_A": [6.101, 3.047, 4.554], "face": "(101)", "cells_in_the_ending": 1, "outer_planes_before_relaxing": "Ti, TiB at 1.0 Å, B at 1.4 Å, B₂ at 2.0 Å", "on_the_relaxed_bare_face": "each element's outermost atom lies at a depth of 0.0 Å for Ti and 1.0 Å for B", "note": "The lattice lengths are the unstrained crystal's, and the bare levels the strained film's.", "bare_work_function_eV": 3.16}, "fit": "2 cells of TiB(101) on 1 of Cr₅B₃(112), with [010] along [11-1], in 47.6 Å² and 128 atoms; the film is strained by +2.2% and +0.4% in the plane and −0.2% along its normal", "values": {"work_of_separation_J_per_m2": 5.99, "shortest_distance_across_A": 2.1, "contact_potential_eV": -0.79}, "standard_errors": {"work_of_separation_J_per_m2": 0.3, "contact_potential_eV": 0.28, "shortest_distance_across_A": 0.11}, "definitions": {"work_of_separation_J_per_m2": "The energy to part the interface into two relaxed slabs, with the film still strained.", "shortest_distance_across_A": "The shortest distance between an atom of the substrate and one of the film.", "contact_potential_eV": "The film's work function less the substrate's, on the bare faces that join.", "standard_errors": "Rough allowances for tied endings, a field in a slab, charge in r²SCAN's bands or a semimetal's gap on the k-mesh. They aren't statistical, and leave out the method's own error."}, "search": ["the learned potential PET-MAD, with D3's dispersion, relaxed 72 placings of 9 pairs of endings, and has a work of separation of 6.30 J/m² for this one", "Cr₅B₃ ends, before relaxing and in one cell of its face, in Cr₂, Cr₃ at 0.6 Å, B at 0.8 Å, CrB₄ at 1.5 Å", "TiB ends, before relaxing and in one cell of its face, in Ti, TiB at 1.0 Å, B at 1.4 Å, B₂ at 2.0 Å"], "other_endings": ["in the same DFT with Cr₅B₃ ending in Cr₂B, Cr at 0.4 Å, Cr₂ at 0.8 Å, Cr₃ at 1.3 Å and TiB ending in TiB, B at 0.5 Å, B₂ at 1.1 Å, Ti at 1.5 Å, which ranks 0.15 J/m² behind: contact potential −0.90 eV and work of separation 5.66 J/m², with a bare work function of 5.02 eV for Cr₅B₃, a bare work function of 4.12 eV for TiB and B–B nearest across (its joined cell's furthest atom, of Cr, moved 0.62 Å)", "in the same DFT with Cr₅B₃ ending in CrB₄, Cr at 0.3 Å, Cr₂B at 1.0 Å, Cr at 1.3 Å and TiB ending in Ti, Ti at 0.4 Å, TiB at 1.4 Å, B at 1.8 Å, which ranks 0.41 J/m² behind: contact potential −1.35 eV and work of separation 5.39 J/m², with a bare work function of 5.22 eV for Cr₅B₃, a bare work function of 3.87 eV for TiB and Ti–B nearest across (its joined cell's furthest atom, of B, moved 0.42 Å)", "another pair of endings ties with the first, in this ranking or in the potential's alone, so its values could have come first"], "bonding": "shortest distance across 2.10 Å (B–Cr, the film's atom first); contacts within 1.17 times their covalent radii and 0.7 Å of both atoms' shortest: B–Cr 16.8 per nm² at 2.10–2.53 Å, Ti–B 8.4 per nm² at 2.25–2.67 Å, Ti–Cr 35.7 per nm² at 2.39–3.14 Å", "structure": {"cell_A": [[6.228, 0.0, 0.0], [0.0, 7.643, 0.0], [0.0, 0.0, 40.32]], "symbols": "Cr Cr Cr B Cr B B B B Cr B Cr Cr Cr Cr Cr Cr Cr Cr B Cr B B B B Cr B Cr Cr Cr Cr Cr Cr Cr Cr B Cr B B B B Cr B Cr Cr Cr Cr Cr Cr Cr Cr B Cr B B B B Cr B Cr Cr Cr Cr Cr Ti Ti B B B B Ti Ti Ti Ti B B B B Ti Ti Ti Ti B B B B Ti Ti Ti Ti B B B B Ti Ti Ti Ti B B B B Ti Ti Ti Ti B B B B Ti Ti Ti Ti B B B B Ti Ti Ti Ti B B B B Ti Ti", "substrate_atoms": 64, "positions_from_the_learned_potential_A": [[1.65, 5.73, 7.25], [5.5, 4.45, 7.33], [5.5, 7.02, 7.33], [3.85, 5.73, 7.34], [2.35, 1.91, 8.19], [1.11, 0.05, 8.12], [1.11, 3.77, 8.12], [4.31, 1.05, 7.96], [4.31, 2.77, 7.96], [0.0, 1.91, 8.27], [4.81, 5.73, 8.8], [3.14, 7.11, 8.78], [3.14, 4.36, 8.78], [0.79, 5.73, 9.15], [5.45, 3.81, 9.52], [5.45, 0.01, 9.52], [3.95, 1.91, 9.96], [1.52, 0.6, 10.21], [1.52, 3.22, 10.21], [6.06, 1.91, 10.37], [4.66, 5.73, 10.91], [3.5, 3.82, 11.02], [3.5, 7.64, 11.02], [0.37, 4.83, 11.06], [0.37, 6.64, 11.06], [2.32, 5.73, 11.2], [0.92, 1.91, 11.78], [5.46, 3.22, 11.94], [5.46, 0.6, 11.94], [3.04, 1.91, 12.16], [1.54, 0.0, 12.57], [1.54, 3.82, 12.57], [0.03, 5.73, 12.97], [3.85, 4.42, 13.19], [3.85, 7.04, 13.19], [2.16, 5.73, 13.36], [0.76, 1.92, 13.93], [5.81, 7.64, 14.05], [5.81, 3.82, 14.08], [2.71, 1.02, 14.06], [2.71, 2.82, 14.06], [4.64, 1.92, 14.24], [3.26, 5.73, 14.76], [1.56, 7.05, 14.91], [1.55, 4.41, 14.94], [5.37, 5.72, 15.16], [3.85, 3.83, 15.64], [3.84, 0.01, 15.59], [2.35, 1.93, 15.95], [6.12, 0.63, 16.15], [6.16, 3.25, 16.22], [4.42, 1.95, 16.46], [3.13, 5.72, 16.84], [1.93, 3.91, 17.12], [1.94, 7.56, 17.05], [5.03, 4.78, 17.23], [5.02, 6.63, 17.09], [0.69, 5.74, 17.02], [5.43, 2.01, 17.88], [3.65, 3.43, 18.6], [3.83, 0.54, 18.0], [1.36, 1.9, 17.9], [0.17, 0.1, 18.36], [0.32, 3.74, 18.8], [0.44, 0.17, 33.07], [0.44, 4.65, 32.24], [5.11, 6.43, 32.06], [0.44, 2.29, 31.83], [5.11, 3.07, 31.52], [0.44, 6.68, 31.11], [5.11, 0.82, 30.87], [5.11, 5.3, 29.99], [0.44, 2.92, 29.61], [0.44, 7.41, 28.69], [5.11, 1.55, 28.47], [0.44, 5.08, 28.23], [5.11, 5.92, 27.74], [0.44, 1.81, 27.52], [5.11, 3.58, 27.27], [5.11, 0.45, 26.38], [0.44, 5.66, 25.98], [0.44, 2.52, 25.08], [5.11, 4.29, 24.83], [0.44, 0.18, 24.61], [5.11, 1.03, 24.12], [0.44, 4.55, 23.88], [5.11, 6.33, 23.66], [5.11, 3.21, 22.72], [0.44, 0.8, 22.4], [0.45, 5.27, 21.47], [5.1, 7.05, 21.29], [0.44, 3.0, 20.94], [5.09, 3.81, 20.44], [0.44, 7.29, 20.39], [5.12, 1.48, 20.08], [5.03, 5.9, 19.21], [3.55, 0.17, 33.07], [3.55, 4.65, 32.24], [1.99, 6.43, 32.06], [3.55, 2.29, 31.83], [1.99, 3.07, 31.52], [3.55, 6.68, 31.11], [2.0, 0.82, 30.87], [2.0, 5.3, 29.99], [3.55, 2.92, 29.61], [3.55, 7.41, 28.69], [2.0, 1.55, 28.47], [3.55, 5.08, 28.23], [2.0, 5.92, 27.74], [3.55, 1.81, 27.52], [2.0, 3.58, 27.27], [2.0, 0.45, 26.38], [3.55, 5.66, 25.98], [3.55, 2.52, 25.08], [2.0, 4.29, 24.83], [3.55, 0.18, 24.61], [2.0, 1.03, 24.13], [3.55, 4.55, 23.88], [2.0, 6.33, 23.65], [2.0, 3.21, 22.71], [3.55, 0.79, 22.38], [3.54, 5.28, 21.46], [2.0, 7.05, 21.28], [3.55, 2.99, 20.91], [1.99, 3.82, 20.39], [3.56, 7.33, 20.31], [2.03, 1.44, 20.11], [2.02, 5.99, 19.13]], "relaxed_positions_A": [[1.65, 5.73, 7.25], [5.5, 4.45, 7.33], [5.5, 7.02, 7.33], [3.85, 5.73, 7.34], [2.35, 1.91, 8.19], [1.11, 0.05, 8.12], [1.11, 3.77, 8.12], [4.31, 1.05, 7.96], [4.31, 2.77, 7.96], [0.0, 1.91, 8.27], [4.81, 5.73, 8.8], [3.14, 7.11, 8.78], [3.14, 4.36, 8.78], [0.79, 5.73, 9.15], [5.45, 3.81, 9.52], [5.45, 0.01, 9.52], [3.95, 1.91, 9.96], [1.52, 0.6, 10.21], [1.52, 3.22, 10.21], [6.06, 1.91, 10.37], [4.66, 5.73, 10.91], [3.5, 3.82, 11.02], [3.5, 7.64, 11.02], [0.37, 4.83, 11.06], [0.37, 6.64, 11.06], [2.32, 5.73, 11.2], [0.92, 1.91, 11.78], [5.46, 3.22, 11.94], [5.46, 0.6, 11.94], [3.04, 1.91, 12.16], [1.54, 0.0, 12.57], [1.54, 3.82, 12.57], [0.03, 5.73, 12.97], [3.85, 4.42, 13.19], [3.85, 7.04, 13.19], [2.16, 5.73, 13.36], [0.77, 1.92, 13.93], [5.82, 7.64, 14.06], [5.82, 3.82, 14.08], [2.72, 1.02, 14.06], [2.73, 2.83, 14.07], [4.65, 1.91, 14.24], [3.27, 5.73, 14.77], [1.56, 7.04, 14.92], [1.56, 4.42, 14.95], [5.4, 5.72, 15.19], [3.87, 3.83, 15.66], [3.86, 0.01, 15.61], [2.37, 1.93, 15.95], [6.12, 0.64, 16.15], [6.16, 3.25, 16.22], [4.43, 1.96, 16.49], [3.15, 5.7, 16.85], [1.94, 3.92, 17.15], [1.95, 7.55, 17.04], [5.04, 4.75, 17.29], [5.03, 6.63, 17.14], [0.69, 5.74, 17.05], [5.43, 2.02, 17.91], [3.65, 3.45, 18.66], [3.85, 0.55, 17.98], [1.37, 1.9, 17.9], [0.2, 0.09, 18.38], [0.33, 3.73, 18.82], [0.44, 0.18, 33.12], [0.44, 4.67, 32.3], [5.12, 6.44, 32.11], [0.44, 2.3, 31.88], [5.12, 3.08, 31.57], [0.45, 6.69, 31.16], [5.12, 0.83, 30.92], [5.12, 5.31, 30.04], [0.45, 2.93, 29.66], [0.45, 7.42, 28.74], [5.12, 1.57, 28.52], [0.45, 5.09, 28.28], [5.12, 5.93, 27.79], [0.45, 1.82, 27.57], [5.12, 3.59, 27.32], [5.12, 0.46, 26.43], [0.45, 5.67, 26.03], [0.45, 2.53, 25.13], [5.12, 4.3, 24.88], [0.45, 0.19, 24.66], [5.12, 1.04, 24.16], [0.45, 4.56, 23.93], [5.12, 6.34, 23.7], [5.11, 3.2, 22.77], [0.45, 0.79, 22.43], [0.45, 5.27, 21.51], [5.11, 7.04, 21.33], [0.45, 2.99, 20.99], [5.11, 3.8, 20.5], [0.44, 7.29, 20.42], [5.15, 1.46, 20.12], [5.06, 5.88, 19.26], [3.56, 0.18, 33.12], [3.56, 4.67, 32.3], [2.0, 6.44, 32.11], [3.56, 2.3, 31.88], [2.0, 3.08, 31.57], [3.56, 6.69, 31.16], [2.0, 0.83, 30.92], [2.0, 5.31, 30.04], [3.56, 2.93, 29.66], [3.56, 7.42, 28.74], [2.0, 1.57, 28.52], [3.56, 5.09, 28.28], [2.0, 5.93, 27.79], [3.56, 1.82, 27.57], [2.0, 3.59, 27.32], [2.0, 0.46, 26.43], [3.56, 5.67, 26.03], [3.56, 2.53, 25.13], [2.0, 4.3, 24.88], [3.56, 0.19, 24.66], [2.0, 1.04, 24.16], [3.56, 4.56, 23.93], [2.0, 6.34, 23.69], [2.01, 3.21, 22.76], [3.55, 0.79, 22.41], [3.55, 5.27, 21.5], [2.01, 7.04, 21.3], [3.56, 2.98, 20.95], [2.0, 3.78, 20.44], [3.57, 7.31, 20.34], [2.04, 1.43, 20.15], [2.01, 5.94, 19.17]], "largest_force_eV_per_A": 0.025}, "run_times": ["structure search with the learned potential PET-MAD and D3 (128 atoms): 406 s on 16 vCPUs (AMD EPYC).", "r²SCAN+rVV10 relaxation of a slab in our DFT code, 8 runs (64 to 128 atoms): 63 to 295 s each on 16 vCPUs (AMD EPYC).", "r²SCAN+rVV10 single point of a slab in our DFT code, 8 runs (64 to 128 atoms): 42 to 370 s each on 16 vCPUs (AMD EPYC, Intel Xeon).", "r²SCAN+rVV10 relaxation of a slab in our DFT code (64 atoms): 165 s on 16 vCPUs (AMD EPYC).", "r²SCAN+rVV10 single point of a slab in our DFT code (64 atoms): 186 s on 16 vCPUs (AMD EPYC)."]}